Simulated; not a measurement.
{"formula": "BaTi4O9", "space_group": "Pmmn", "property": "point defect", "of": {"defect": "Ba vacancy"}, "method": {"name": "HSE06 supercell at one k-point, with the atoms relaxed from where r²SCAN left them after a search in PBEsol, and corrected for its size, with r²SCAN's changes of energy in a larger supercell of 224 atoms", "program": "VASP 6.6.1, with our DFT code for the band gap and the permittivities, and pydefect 0.10.1 for the correction", "known_error": "This sort of defect wasn't checked systematically, but donors' levels deeper than 0.1 eV were 0.3 eV from measured ones on average, and anion vacancies' 0.5 eV; those tests had no larger supercell and no relaxation in the hybrid."}, "notes": ["Charges from +4 to −2 were calculated, in a supercell of 112 atoms whose images lie 9.9 Å apart. There, at one mean-value k-point, away from Γ, VASP relaxed 45 defect structures with PBEsol, and then, with r²SCAN, the best at each charge that the defect held. A relaxation stops, often at its first step in the second functional, once it is predicted to gain under 4 meV more in the first or 8 meV in the second, and that gain is counted. One that runs out of steps may have up to 50 meV left. The size correction (after Kumagai and Oba) uses a static permittivity of 37 to 57 by axis.", "At a charge of 0 or above, the vacancy's holes can bond the anions around it in many ways. So further starting structures brought those anions together, or moved one towards the empty site. The most promising new structures, if any, were also relaxed in r²SCAN, and count where it finds them clearly lower. A still lower one isn't ruled out.", "Each charge's spin was chosen at a k-point that splits degenerate levels, and in PBEsol unless another came close there, so a higher one may be the true one. Only the nearest neighbours are listed, so longer bonds may be left out.", "The remaining notes are on the crystal's structure and ground state.", "In a wide-gap oxide of Ti, V, Nb, Ta, Mo or W, the gap in r²SCAN is typically 0 to 15% below the measured edge of absorption, by our tests."], "caution": "Some of these results are doubtful; see the notes after them.", "values": {"host_band_gap_eV": 4.46, "stable_charges": null, "transition_levels": [{"charges": "+4/+3", "above_valence_band_eV": 0.44, "below_conduction_band_eV": 4.03}, {"charges": "+3/+2", "above_valence_band_eV": 0.82, "below_conduction_band_eV": 3.65}, {"charges": "+2/-2", "above_valence_band_eV": null, "below_conduction_band_eV": null}]}, "structure": {"origin_choice": 2, "cell": {"a": 3.786, "b": 14.571, "c": 6.323}, "sites": [["Ba", "2a", 0.25, 0.25, 0.2118], ["Ti", "4e", 0.25, 0.538, 0.695], ["Ti", "4e", 0.25, 0.6284, 0.248], ["O", "2b", 0.25, 0.75, 0.1604], ["O", "4e", 0.25, 0.0104, 0.3485], ["O", "4e", 0.25, 0.0994, 0.7593], ["O", "4e", 0.25, 0.5956, 0.938], ["O", "4e", 0.25, 0.6511, 0.5431]], "relaxed_in": "r²SCAN", "starting_structure": "a calculated one from the Materials Project"}, "ground_state": {"method": "r²SCAN", "program": "our DFT code", "energy_above_hull_meV_per_atom": 9, "magnetic_order": "none"}, "notes_on_the_results": {"notes": ["VASP then relaxed the perfect cell and eight of the defect's structures in HSE06, on the same lattice. The perfect cell's atoms moved by up to 0.03 Å, which gained 0.11 eV, and the defect's structures were given the same moves beforehand. The valence-band top is the perfect cell's highest level, moved by r²SCAN's step from its k-point to the true top. The gap of 4.46 eV is HSE06's by our DFT code on r²SCAN's structure, plus the 0.03 eV by which relaxing widened it at the cell's k-point.", "The study in r²SCAN has these doubts. The closed shell at a charge of 0 came out unstable beside a stable open one, from whose structure it wasn't started. So a lower form or spin of it may have been missed, and its energy and levels aren't settled. The hybrid started only from its structures, so a level beside a charge of 0 isn't settled here either.", "With r²SCAN, VASP also relaxed the states that are stable or nearly so in a larger supercell, of 224 atoms whose images lie 14.7 Å apart, and corrected them likewise. That changed their energies by +0.44 eV at +4, +0.40 eV at +3, +0.23 eV at +2, +0.08 eV at +1, −0.01 eV at 0, +0.07 eV at −1 and 0.00 eV at −2. HSE06 wasn't run in that cell, and its energies at those charges are given the same changes. A still larger cell might move a level by up to as much again, either way.", "As the Fermi level rises through the gap, the defect's charge seems to go from +4 to +3, then +2, then −2. (+4/+3) lies 0.44 eV above the valence-band top and 4.03 eV below the conduction-band bottom. (+3/+2) lies 0.82 eV above the valence-band top and 3.65 eV below the conduction-band bottom. (+2/−2) isn't settled, and came out 1.33 eV above the valence-band top and 3.13 eV below the conduction-band bottom. It takes more than one electron at once (negative U), and there the charge +1 lies 0.01 eV higher, 0 lies 0.35 eV higher and −1 lies 0.47 eV higher.", "Counting from the valence-band top, the study from r²SCAN's energies, in HSE06's gap of 4.43 eV on r²SCAN's structure, has (+4/+3) at 0.11 eV; (+3/+2) at 0.79 eV; (+2/+1) at 1.16 eV; (+1/−2) at 1.18 eV. Not all of that study's levels are settled.", "At a charge of −2, its 10 nearest O (at first 2.84 to 3.08 Å away) move about 0.1 Å outwards. At a charge of +2, with two unpaired electrons and 97% of the atoms' spin on two O, one O atom nearby moves 1.7 Å towards the site, and then has 1 O at 1.21 Å, while one other O atom moves 1.6 Å towards the site. At a charge of +3, with one unpaired electron and 88% of the atoms' spin on three O, one O atom nearby moves 1.8 Å towards the site, and then has 1 O at 1.21 Å, while one other O atom moves 1.7 Å towards the site. At a charge of +4, one O atom nearby moves 2.8 Å, and then has 1 O at 1.43 Å, while one other O atom moves 1.7 Å away from the site, and 5 atoms have between them formed 3 O–O bonds of 1.43 to 1.46 Å.", "At a charge of 0 it can rearrange, but the best such structure that was found misses being stable by 0.35 eV where it comes nearest: one O atom nearby moves 1.2 Å, and then has 1 O at 1.47 Å.", "The defect's own relaxation in HSE06 gained 0.08 eV at +4, 0.20 eV at +3, 0.13 eV at +2, 0.09 eV at +1, 0.05 eV at 0, 0.05 eV at −1 and 0.03 eV at −2.", "The following capture's numbers are only for information, and aren't settled, since one of its two states isn't counted as stable. At a charge of +2 the defect can capture an electron from the conduction-band bottom, which frees 3.11 eV. The atoms then rearrange, by 10.0 amu^½ Å in mass-weighted distance, and give 2.75 eV to phonons, so the emission peaks at 0.36 eV. Of that relaxation, 0.29 eV is the correction for the cell's size, mostly for the ions' polarisation beyond it. The motion and its forces are only those within the cell. An atom moves by 1.5 Å or more, so that distance is too long if a like site lies nearer. By the forces that set off that motion, the phonons' mean energy is 49 meV, and so the Huang–Rhys factor is 56. That makes the band 0.86 eV wide at half its height in the cold, and 1.01 eV at 300 K. The two states' parabolas cross 0.01 eV up, which is the classical barrier to capture without light. Any error in HSE06's gap passes into these energies. This capture is at the level (+2/+1), 1.35 eV above the valence-band top and 3.11 eV below the conduction-band bottom. That isn't among the levels above, since the state at a charge of +1 misses being stable by 0.01 eV where it comes nearest. In that state, with one unpaired electron and 93% of the atoms' spin on two O, its 10 nearest O (at first 2.84 to 3.08 Å away) move by up to 0.2 Å outwards and 0.1 Å inwards, and two O have formed a bond of 1.31 Å.", "In the study in r²SCAN, the last hole at a charge of +4 and +3 is bound hardly more deeply, if at all, than one that traps itself in the perfect crystal, which gains 0.71 eV with its self-interaction avoided. So it may belong or pass to the host, and those charges may not be stable. In such a compound of Ti, HSE06's gap may be too wide as well as too narrow, and the levels' depths err with it."]}, "run_times": {"this_property": ["Our DFT code, r²SCAN single point (28 atoms, 24 k-points): 21 s on 4 vCPUs (AMD EPYC).", "Our DFT code, HSE06 single point with band energies (28 atoms, 18 k-points, bands at 8 k-points): 3.5 min on 16 vCPUs (AMD EPYC).", "Our DFT code, r²SCAN single point with band energies (28 atoms, 64 k-points, bands at 4 k-points): 36 s on 4 vCPUs (AMD EPYC).", "Our DFT code, r²SCAN DFPT Γ-point phonons, permittivity and Born charges with their ground state (28 atoms, 24 k-points, further k-points of its own for the field's response): 1.8 min on 16 vCPUs (Intel Xeon).", "pydefect, finite-size charge corrections, 67 runs: 2 to 9 s each on 4 vCPUs, summing to 3.5 min.", "Its runs, timed or not, include those on the perfect crystal, and the semilocal search for the defect's structures."]}}